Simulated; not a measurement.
{"formula": "FrZnVP6O18", "space_group": "P1", "property": "refractive index and optical absorption", "method": {"name": "r²SCAN+U by independent particles, moved to HSE06's gap, without excitons, local fields, phonons or spin–orbit coupling", "program": "dft", "known_error": "We have no test on magnets, and in our tests on 54 other crystals with direct gaps over 1.2 eV, it missed the refractive index measured below the gap by 3% on average."}, "notes": ["In a magnet one shift for all transitions is crude, and those within an ion's own shell, which colour many such crystals, are missing.", "The onsets share the error of HSE06's gap. In our tests on seven magnetic oxides of Ti or V, HSE06's gap was 0.9 to 2.2 eV wider than the measured one.", "Coordinates of k are in the reciprocal axes of the conventional cell.", "The remaining notes are on the crystal's structure and ground state.", "Nearly all the compounds of Fr from which the hull is built are copies of like elements' compounds, so a missing competing phase is likelier than usual.", "In our tests on oxides, the gap in r²SCAN with a U missed measured ones by 0.5 eV on average, and was about as often too wide as too narrow.", "r²SCAN+U can choose the wrong magnetic order, or give one to a crystal that really has none."], "caution": "Some of these results are doubtful; see the notes after them.", "values": {"refractive_index_at_long_wavelengths": 1.56, "electronic_permittivity": 2.44, "refractive_index_at_589_nm": 1.57, "refractive_index_at_589_nm_by_polarisation": {"at 47° from a": 1.56, "at 31° from b": 1.57, "at 43° from a": 1.59}, "birefringence_at_long_wavelengths": 0.029, "birefringence_at_589_nm": 0.031, "abbe_number": 66, "onset_of_direct_absorption_at_1_per_μm_eV": 3.56, "onset_above_band_gap_eV": 0.09, "onset_of_direct_absorption_at_10_per_μm_eV": 7.92, "direct_absorption_at_589_nm_per_μm": 0, "efficiency_of_an_ideal_solar_cell_0.5_μm_thick_by_direct_absorption_percent": 0.2}, "structure": {"cell": {"a": 6.342, "b": 8.481, "c": 8.446, "alpha": 104.78, "beta": 102.9, "gamma": 104.53}, "sites": [["Fr", "1a", -0.0274, 0.0133, 0.0097], ["Zn", "1a", 0.4593, 0.8334, 0.2644], ["V", "1a", 0.444, 0.2735, 0.8158], ["P", "1a", 0.3527, 0.6472, 0.854], ["P", "1a", 0.346, 0.8677, 0.6287], ["P", "1a", 0.5502, 0.2395, 0.4453], ["P", "1a", 0.5421, 0.4611, 0.2213], ["P", "1a", 0.9462, 0.3418, 0.7518], ["P", "1a", 0.9514, 0.7648, 0.3185], ["O", "1a", 0.0853, 0.5417, 0.8075], ["O", "1a", 0.0836, 0.8018, 0.5171], ["O", "1a", 0.1137, 0.7792, 0.217], ["O", "1a", 0.1069, 0.2405, 0.7665], ["O", "1a", 0.3594, 0.7055, 0.6897], ["O", "1a", 0.3773, 0.0192, 0.7814], ["O", "1a", 0.418, 0.8023, 0.006], ["O", "1a", 0.3958, 0.5715, 0.2143], ["O", "1a", 0.4077, 0.23, 0.5644], ["O", "1a", 0.4887, 0.5258, 0.8533], ["O", "1a", 0.4975, 0.0887, 0.2916], ["O", "1a", 0.5066, 0.8895, 0.5271], ["O", "1a", 0.4813, 0.3046, 0.0656], ["O", "1a", 0.5387, 0.4022, 0.3866], ["O", "1a", 0.7803, 0.3189, 0.8515], ["O", "1a", 0.7995, 0.8718, 0.3101], ["O", "1a", 0.8066, 0.5642, 0.266], ["O", "1a", 0.8165, 0.299, 0.5544]], "relaxed_in": "r²SCAN+U (U = 1 eV on V)", "starting_structure": "a guess, made by putting other elements into another crystal's structure, with its cell estimated from like compounds, by learned potentials and a fit to DFT's volumes"}, "ground_state": {"method": "r²SCAN+U", "program": "dft", "energy_above_hull_meV_per_atom": 0, "magnetic_order": "ferromagnetic", "kind_of_order_is_decided_in_this_method": false}, "notes_on_the_results": {"notes": ["Every transition is moved up by 1.70 eV, which makes the least direct gap 3.54 eV, as in HSE06. The band gap in HSE06 is 3.47 eV, and without phonons nothing is absorbed between the two.", "The transition across r²SCAN+U's least direct gap, at a point near k = (−0.23, 0.34, 0.11), is forbidden or nearly so: its Kane energy 2|p|²/m is under 0.01 eV. No transition at that point up to 3.0 eV higher has a mean Kane energy of 1 eV.", "Some polarisation reaches 1 per μm at 3.54 eV, but from 3.65 to 4.86 eV none does, and only at 5.46 eV do they all. The first polarisation lies at 11° from a and the last at 45° from b, 64° apart. In between, the strongest absorption falls back to 0.00 per μm, at 3.82 eV.", "Up to 11 eV, the mean ε₂, smoothed by 0.1 eV, has a peak of 0.87 at 8.7 eV.", "A weaker band lies below the main absorption, and the onset at 1 per μm may be either's.", "The remaining notes are on the crystal's structure and ground state.", "The magnetic order is undecided, since the lowest states are too close to rank with confidence."]}, "run_times": {"this_property": ["HSE06 single point with band energies (27 atoms, 18 k-points, bands at 7 k-points, spin-polarised): 3.0 min on 32 vCPUs (Intel Xeon).", "r²SCAN+U single point with independent-particle optics, 2 runs (27 atoms, 96 k-points, spin-polarised): 3.7 min (1 k-point for the optics, 45 empty bands) and 65 min (90 empty bands, k·p interpolation between the k-points) on 16 vCPUs (Intel Xeon).", "Together these used 20 vCPU-hours."]}}